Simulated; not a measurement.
{"material": "amorphous Nb₀.₆Be₀.₄O₁.₆₃N₀.₁₈ on GaN", "family": "amorphous insulators on GaN and silicon carbide", "design": {"channel": "GaN", "host": "Nb", "guest": "Be", "share": 0.4, "nitrogen": 0.1}, "what": "one periodic stack of amorphous Nb₀.₆Be₀.₄O₁.₆₃N₀.₁₈ and GaN(0001), with two interfaces", "formula": "Be16Ga120Nb24H18N128O73", "method": "Quenched from the melt with the learned potential PET-MAD, and partly relaxed in r²SCAN with the channel's inner planes held. The barriers use this stack's line-up, HSE06 edges for the channel, and dielectric-dependent PBE0 edges for the vibrating glass. The channel is two mirrored halves, whose backs are capped with hydrogen and face each other across a gap.", "check_against_measurements": {"summary": "Barriers for holes were compared with 18 photoemission values from three groups, mostly of simple oxides on GaN. A change of insulator within one group's values was 0.63 eV off, against 1.03 eV for predicting no change, but among the metal oxides alone it was hardly better than predicting no change. Barriers for electrons failed the same check (1.6 eV off, no better than no change), and oxynitrides, the interface's own dipole and the other properties are unchecked.", "properties": {"barrier for holes": {"bar": "missed, with an error in a change of 0.63 eV, where 0.5 was allowed and predicting no change gives 1.03", "least_change_taken_as_resolved": "0.65 eV"}}, "failed": {"barrier for electrons": "an error in a change of 1.63 eV, against a bar of 0.50 and 1.60 for predicting no change"}}, "known_limit": "Against 12 measured cases on GaN and SiC, ten of this method's conduction edges were within about 0.8 eV, as often high as low. MgO's was about 3 eV too low, and that of an oxide of Al and Ti 1.5 eV too high. So a change in the barrier for electrons between insulators was no better than predicting none.", "caveats": ["By our own rule, a cell is partly crystallised if its cations' strongest Bragg peak is over half a perfect crystal's. Glassy ones have 0.15 to 0.4 of it, and some lie between.", "The hybrid's gaps of these glasses can miss those of real films by about 2 eV either way. Silica's is 9.9 eV against a measured 8.9 (Afanas'ev and Stesmans, 2000), and MgO's barriers on GaN are 2.3 eV for holes and 0.1 for electrons, against a measured 1.2 and 2.8 (Supardan and colleagues, 2019)."], "quench_ps": 14.1, "partly_crystallised": false, "strongest_bragg_peak_of_the_cations": 0.268, "barriers_ev": {"electrons": 0.896, "holes": 0.689}, "r2scan_gap_at_one_k_point_ev": 2.193, "largest_force_left_ev_angstrom": 0.105, "structure_from_learned_potential": {"lattice_angstrom": [[9.567, 5.524, 0.0], [-9.567, 5.524, 0.0], [0.0, 0.0, 47.36]], "sites_fractional": [["Ga", 0.9916, 0.5012, 0.595], ["Ga", 0.1685, 0.8363, 0.5914], ["Ga", 0.9989, 0.0029, 0.5914], ["Ga", 0.1615, 0.3353, 0.5903], ["Ga", 0.3359, 0.6645, 0.5927], ["Ga", 0.33, 0.1668, 0.5923], ["Ga", 0.4917, 0.4966, 0.5935], ["Ga", 0.6624, 0.8345, 0.5859], ["Ga", 0.4978, 0.0053, 0.5924], ["Ga", 0.6631, 0.3342, 0.5926], ["Ga", 0.8378, 0.6743, 0.5925], ["Ga", 0.8298, 0.1657, 0.594], ["N", 0.1657, 0.664, 0.5806], ["N", 0.3324, 0.0012, 0.5781], ["N", 0.1639, 0.1689, 0.5786], ["N", 0.3308, 0.4975, 0.5772], ["N", 0.4971, 0.8377, 0.5787], ["N", 0.4971, 0.3327, 0.5789], ["N", 0.6634, 0.6659, 0.5804], ["N", 0.8299, 0.0013, 0.5778], ["N", 0.6666, 0.1695, 0.5791], ["N", 0.8282, 0.5031, 0.5792], ["N", 0.0027, 0.8386, 0.5778], ["N", 0.9921, 0.3352, 0.5797], ["Ga", 0.166, 0.6654, 0.5385], ["Ga", 0.3332, 0.0003, 0.5373], ["Ga", 0.1669, 0.1671, 0.5374], ["Ga", 0.3334, 0.4995, 0.537], ["Ga", 0.4979, 0.834, 0.5369], ["Ga", 0.4997, 0.3329, 0.5378], ["Ga", 0.6662, 0.6645, 0.5375], ["Ga", 0.8344, 0.002, 0.5366], ["Ga", 0.667, 0.1673, 0.5379], ["Ga", 0.8329, 0.4999, 0.538], ["Ga", 0.0007, 0.8341, 0.5372], ["Ga", 0.9983, 0.334, 0.5381], ["N", 0.0, 0.5, 0.5241], ["N", 0.1667, 0.8333, 0.5241], ["N", 0.0, 0.0, 0.5241], ["N", 0.1667, 0.3333, 0.5241], ["N", 0.3333, 0.6667, 0.5241], ["N", 0.3333, 0.1667, 0.5241], ["N", 0.5, 0.5, 0.5241], ["N", 0.6667, 0.8333, 0.5241], ["N", 0.5, 0.0, 0.5241], ["N", 0.6667, 0.3333, 0.5241], ["N", 0.8333, 0.6667, 0.5241], ["N", 0.8333, 0.1667, 0.5241], ["Ga", 0.0, 0.5, 0.4827], ["Ga", 0.1667, 0.8333, 0.4827], ["Ga", 0.0, 0.0, 0.4827], ["Ga", 0.1667, 0.3333, 0.4827], ["Ga", 0.3333, 0.6667, 0.4827], ["Ga", 0.3333, 0.1667, 0.4827], ["Ga", 0.5, 0.5, 0.4827], ["Ga", 0.6667, 0.8333, 0.4827], ["Ga", 0.5, 0.0, 0.4827], ["Ga", 0.6667, 0.3333, 0.4827], ["Ga", 0.8333, 0.6667, 0.4827], ["Ga", 0.8333, 0.1667, 0.4827], ["N", 0.1667, 0.6667, 0.4692], ["N", 0.3333, 1.0, 0.4692], ["N", 0.1667, 0.1667, 0.4692], ["N", 0.3333, 0.5, 0.4692], ["N", 0.5, 0.8333, 0.4692], ["N", 0.5, 0.3333, 0.4692], ["N", 0.6667, 0.6667, 0.4692], ["N", 0.8333, 1.0, 0.4692], ["N", 0.6667, 0.1667, 0.4692], ["N", 0.8333, 0.5, 0.4692], ["N", 0.0, 0.8333, 0.4692], ["N", 1.0, 0.3333, 0.4692], ["Ga", 0.1667, 0.6667, 0.4279], ["Ga", 0.3333, 1.0, 0.4279], ["Ga", 0.1667, 0.1667, 0.4279], ["Ga", 0.3333, 0.5, 0.4279], ["Ga", 0.5, 0.8333, 0.4279], ["Ga", 0.5, 0.3333, 0.4279], ["Ga", 0.6667, 0.6667, 0.4279], ["Ga", 0.8333, 1.0, 0.4279], ["Ga", 0.6667, 0.1667, 0.4279], ["Ga", 0.8333, 0.5, 0.4279], ["Ga", 0.0, 0.8333, 0.4279], ["Ga", 1.0, 0.3333, 0.4279], ["N", 0.0, 0.5, 0.4144], ["N", 0.1667, 0.8333, 0.4144], ["N", 0.0, 0.0, 0.4144], ["N", 0.1667, 0.3333, 0.4144], ["N", 0.3333, 0.6667, 0.4144], ["N", 0.3333, 0.1667, 0.4144], ["N", 0.5, 0.5, 0.4144], ["N", 0.6667, 0.8333, 0.4144], ["N", 0.5, 0.0, 0.4144], ["N", 0.6667, 0.3333, 0.4144], ["N", 0.8333, 0.6667, 0.4144], ["N", 0.8333, 0.1667, 0.4144], ["Ga", 0.0, 0.5, 0.3731], ["Ga", 0.1667, 0.8333, 0.3731], ["Ga", 0.0, 0.0, 0.3731], ["Ga", 0.1667, 0.3333, 0.3731], ["Ga", 0.3333, 0.6667, 0.3731], ["Ga", 0.3333, 0.1667, 0.3731], ["Ga", 0.5, 0.5, 0.3731], ["Ga", 0.6667, 0.8333, 0.3731], ["Ga", 0.5, 0.0, 0.3731], ["Ga", 0.6667, 0.3333, 0.3731], ["Ga", 0.8333, 0.6667, 0.3731], ["Ga", 0.8333, 0.1667, 0.3731], ["N", 0.1667, 0.6667, 0.3596], ["N", 0.3333, 1.0, 0.3596], ["N", 0.1667, 0.1667, 0.3596], ["N", 0.3333, 0.5, 0.3596], ["N", 0.5, 0.8333, 0.3596], ["N", 0.5, 0.3333, 0.3596], ["N", 0.6667, 0.6667, 0.3596], ["N", 0.8333, 1.0, 0.3596], ["N", 0.6667, 0.1667, 0.3596], ["N", 0.8333, 0.5, 0.3596], ["N", 0.0, 0.8333, 0.3596], ["N", 1.0, 0.3333, 0.3596], ["H", 0.3333, 1.0, 0.338], ["H", 0.1667, 0.1667, 0.338], ["H", 0.3333, 0.5, 0.338], ["H", 0.5, 0.8333, 0.338], ["H", 0.6667, 0.6667, 0.338], ["H", 0.6667, 0.1667, 0.338], ["H", 0.8333, 0.5, 0.338], ["H", 0.0, 0.8333, 0.338], ["H", 1.0, 0.3333, 0.338], ["Ga", 0.0012, 0.5042, 0.9988], ["Ga", 0.1681, 0.8368, 0.0009], ["Ga", 0.0005, 0.0025, 0.997], ["Ga", 0.1649, 0.3314, 0.0006], ["Ga", 0.3305, 0.6628, 0.9981], ["Ga", 0.3358, 0.1678, 0.0012], ["Ga", 0.4996, 0.5035, 0.0017], ["Ga", 0.6645, 0.8324, 0.0002], ["Ga", 0.4963, 0.9979, 0.998], ["Ga", 0.6662, 0.3396, 1.0], ["Ga", 0.8326, 0.6698, 0.0034], ["Ga", 0.8273, 0.1655, 0.0014], ["N", 0.1676, 0.6687, 0.013], ["N", 0.334, 0.9995, 0.0142], ["N", 0.1663, 0.1649, 0.0131], ["N", 0.3307, 0.4986, 0.0137], ["N", 0.4953, 0.8306, 0.0128], ["N", 0.5004, 0.3373, 0.0143], ["N", 0.6656, 0.6695, 0.015], ["N", 0.834, 0.0007, 0.0132], ["N", 0.6614, 0.1684, 0.0127], ["N", 0.8342, 0.5004, 0.0139], ["N", 0.0021, 0.8395, 0.0135], ["N", 0.9962, 0.3351, 0.0131], ["Ga", 0.1673, 0.6669, 0.0544], ["Ga", 0.334, 0.9997, 0.0549], ["Ga", 0.1662, 0.1658, 0.0544], ["Ga", 0.333, 0.5002, 0.0548], ["Ga", 0.4988, 0.8328, 0.0541], ["Ga", 0.5003, 0.3338, 0.0552], ["Ga", 0.6662, 0.6674, 0.0556], ["Ga", 0.8341, 0.9997, 0.0544], ["Ga", 0.6652, 0.1665, 0.0544], ["Ga", 0.8337, 0.4992, 0.055], ["Ga", 0.0013, 0.8356, 0.0548], ["Ga", 0.9995, 0.334, 0.0546], ["N", 0.0, 0.5, 0.0684], ["N", 0.1667, 0.8333, 0.0684], ["N", 0.0, 0.0, 0.0684], ["N", 0.1667, 0.3333, 0.0684], ["N", 0.3333, 0.6667, 0.0684], ["N", 0.3333, 0.1667, 0.0684], ["N", 0.5, 0.5, 0.0684], ["N", 0.6667, 0.8333, 0.0684], ["N", 0.5, 0.0, 0.0684], ["N", 0.6667, 0.3333, 0.0684], ["N", 0.8333, 0.6667, 0.0684], ["N", 0.8333, 0.1667, 0.0684], ["Ga", 0.0, 0.5, 0.1097], ["Ga", 0.1667, 0.8333, 0.1097], ["Ga", 0.0, 0.0, 0.1097], ["Ga", 0.1667, 0.3333, 0.1097], ["Ga", 0.3333, 0.6667, 0.1097], ["Ga", 0.3333, 0.1667, 0.1097], ["Ga", 0.5, 0.5, 0.1097], ["Ga", 0.6667, 0.8333, 0.1097], ["Ga", 0.5, 0.0, 0.1097], ["Ga", 0.6667, 0.3333, 0.1097], ["Ga", 0.8333, 0.6667, 0.1097], ["Ga", 0.8333, 0.1667, 0.1097], ["N", 0.1667, 0.6667, 0.1232], ["N", 0.3333, 1.0, 0.1232], ["N", 0.1667, 0.1667, 0.1232], ["N", 0.3333, 0.5, 0.1232], ["N", 0.5, 0.8333, 0.1232], ["N", 0.5, 0.3333, 0.1232], ["N", 0.6667, 0.6667, 0.1232], ["N", 0.8333, 1.0, 0.1232], ["N", 0.6667, 0.1667, 0.1232], ["N", 0.8333, 0.5, 0.1232], ["N", 0.0, 0.8333, 0.1232], ["N", 1.0, 0.3333, 0.1232], ["Ga", 0.1667, 0.6667, 0.1645], ["Ga", 0.3333, 1.0, 0.1645], ["Ga", 0.1667, 0.1667, 0.1645], ["Ga", 0.3333, 0.5, 0.1645], ["Ga", 0.5, 0.8333, 0.1645], ["Ga", 0.5, 0.3333, 0.1645], ["Ga", 0.6667, 0.6667, 0.1645], ["Ga", 0.8333, 1.0, 0.1645], ["Ga", 0.6667, 0.1667, 0.1645], ["Ga", 0.8333, 0.5, 0.1645], ["Ga", 0.0, 0.8333, 0.1645], ["Ga", 1.0, 0.3333, 0.1645], ["N", 0.0, 0.5, 0.178], ["N", 0.1667, 0.8333, 0.178], ["N", 0.0, 0.0, 0.178], ["N", 0.1667, 0.3333, 0.178], ["N", 0.3333, 0.6667, 0.178], ["N", 0.3333, 0.1667, 0.178], ["N", 0.5, 0.5, 0.178], ["N", 0.6667, 0.8333, 0.178], ["N", 0.5, 0.0, 0.178], ["N", 0.6667, 0.3333, 0.178], ["N", 0.8333, 0.6667, 0.178], ["N", 0.8333, 0.1667, 0.178], ["Ga", 0.0, 0.5, 0.2194], ["Ga", 0.1667, 0.8333, 0.2194], ["Ga", 0.0, 0.0, 0.2194], ["Ga", 0.1667, 0.3333, 0.2194], ["Ga", 0.3333, 0.6667, 0.2194], ["Ga", 0.3333, 0.1667, 0.2194], ["Ga", 0.5, 0.5, 0.2194], ["Ga", 0.6667, 0.8333, 0.2194], ["Ga", 0.5, 0.0, 0.2194], ["Ga", 0.6667, 0.3333, 0.2194], ["Ga", 0.8333, 0.6667, 0.2194], ["Ga", 0.8333, 0.1667, 0.2194], ["N", 0.1667, 0.6667, 0.2329], ["N", 0.3333, 1.0, 0.2329], ["N", 0.1667, 0.1667, 0.2329], ["N", 0.3333, 0.5, 0.2329], ["N", 0.5, 0.8333, 0.2329], ["N", 0.5, 0.3333, 0.2329], ["N", 0.6667, 0.6667, 0.2329], ["N", 0.8333, 1.0, 0.2329], ["N", 0.6667, 0.1667, 0.2329], ["N", 0.8333, 0.5, 0.2329], ["N", 0.0, 0.8333, 0.2329], ["N", 1.0, 0.3333, 0.2329], ["H", 0.3333, 1.0, 0.2544], ["H", 0.1667, 0.1667, 0.2544], ["H", 0.3333, 0.5, 0.2544], ["H", 0.5, 0.8333, 0.2544], ["H", 0.6667, 0.6667, 0.2544], ["H", 0.6667, 0.1667, 0.2544], ["H", 0.8333, 0.5, 0.2544], ["H", 0.0, 0.8333, 0.2544], ["H", 1.0, 0.3333, 0.2544], ["O", 0.8655, 0.979, 0.7833], ["O", 0.6211, 0.0187, 0.6833], ["O", 0.9893, 0.8374, 0.916], ["Nb", 0.2663, 0.9961, 0.6581], ["O", 0.7252, 0.8688, 0.8649], ["N", 0.1197, 0.5228, 0.7781], ["Nb", 0.3044, 0.4808, 0.6508], ["Be", 0.5267, 0.0145, 0.8536], ["O", 0.6195, 0.2045, 0.7712], ["Nb", 0.7438, 0.3415, 0.7363], ["Nb", 0.7285, 0.2756, 0.8052], ["N", 0.8375, 0.6673, 0.964], ["Be", 0.6872, 0.8236, 0.9318], ["Be", 0.4207, 0.1647, 0.7172], ["N", 0.1332, 0.3158, 0.9616], ["O", 0.2976, 0.1961, 0.7238], ["O", 0.3084, 0.8811, 0.906], ["Be", 0.6443, 0.9802, 0.9492], ["Nb", 0.0242, 0.6877, 0.7154], ["Nb", 0.0949, 0.4205, 0.8119], ["N", 0.8176, 0.1438, 0.6343], ["O", 0.8198, 0.2201, 0.7355], ["O", 0.4298, 0.0262, 0.736], ["Be", 0.5171, 0.2358, 0.9488], ["O", 0.8567, 0.198, 0.7971], ["Nb", 0.8067, 0.0487, 0.7519], ["O", 0.3006, 0.6094, 0.96], ["N", 0.806, 0.447, 0.7725], ["O", 0.1234, 0.9886, 0.676], ["O", 0.8215, 0.8546, 0.6707], ["O", 0.0046, 0.1387, 0.6795], ["Nb", 0.7872, 0.0335, 0.8816], ["O", 0.3739, 0.1626, 0.964], ["Be", 0.6726, 0.7133, 0.8762], ["O", 0.2084, 0.0875, 0.9154], ["O", 0.1223, 0.2582, 0.8054], ["O", 0.4225, 0.7604, 0.7117], ["O", 0.4189, 0.0974, 0.6847], ["O", 0.1449, 0.8212, 0.8607], ["O", 0.6519, 0.3266, 0.6327], ["O", 0.701, 0.7103, 0.914], ["O", 0.7648, 0.9163, 0.7234], ["O", 0.8015, 0.1371, 0.9615], ["O", 0.6528, 0.3616, 0.9601], ["O", 0.2638, 0.5979, 0.8991], ["Nb", 0.9836, 0.6845, 0.9428], ["Nb", 0.9268, 0.9564, 0.7009], ["Be", 0.044, 0.9951, 0.9236], ["O", 0.8836, 0.7218, 0.63], ["O", 0.3054, 0.1296, 0.6302], ["O", 0.5141, 0.6239, 0.8678], ["Nb", 0.2067, 0.4711, 0.9326], ["O", 0.6608, 0.0853, 0.8732], ["Be", 0.2686, 0.6732, 0.6971], ["O", 0.0187, 0.5476, 0.9599], ["O", 0.4023, 0.6461, 0.6268], ["O", 0.2012, 0.4072, 0.7335], ["O", 0.3651, 0.2695, 0.8638], ["O", 0.2387, 0.5665, 0.6734], ["O", 0.1537, 0.6161, 0.7217], ["O", 0.0188, 0.3458, 0.9183], ["Be", 0.1649, 0.5172, 0.7445], ["Nb", 0.9701, 0.1823, 0.9416], ["O", 0.9305, 0.4369, 0.8206], ["O", 0.2974, 0.3555, 0.6799], ["Nb", 0.9865, 0.803, 0.8461], ["O", 0.5846, 0.1108, 0.8238], ["O", 0.952, 0.6995, 0.8139], ["O", 0.5285, 0.526, 0.9629], ["O", 0.6342, 0.3579, 0.8244], ["Be", 0.5733, 0.4093, 0.6449], ["O", 0.999, 0.0249, 0.9573], ["Nb", 0.1832, 0.2599, 0.7124], ["O", 0.1546, 0.3554, 0.629], ["Nb", 0.9588, 0.0989, 0.8149], ["O", 0.3401, 0.1446, 0.8071], ["N", 0.4966, 0.9868, 0.9574], ["O", 0.2994, 0.3821, 0.915], ["Nb", 0.4487, 0.9312, 0.7041], ["N", 0.2366, 0.5348, 0.8359], ["O", 0.6548, 0.846, 0.9621], ["Be", 0.0181, 0.7016, 0.6405], ["O", 0.0389, 0.7143, 0.7568], ["O", 0.7792, 0.3064, 0.6784], ["O", 0.1651, 0.8301, 0.6308], ["O", 0.2694, 0.8302, 0.6859], ["O", 0.9159, 0.1474, 0.8498], ["Nb", 0.451, 0.2001, 0.8354], ["O", 0.1686, 0.8504, 0.9603], ["Nb", 0.6694, 0.1456, 0.6528], ["Nb", 0.9769, 0.5856, 0.7858], ["O", 0.9987, 0.6792, 0.6739], ["O", 0.5529, 0.4176, 0.91], ["O", 0.6917, 0.9556, 0.9183], ["O", 0.9643, 0.0802, 0.9074], ["O", 0.9593, 0.5337, 0.6327], ["O", 0.4708, 0.4483, 0.6315], ["Nb", 0.359, 0.2562, 0.9027], ["O", 0.009, 0.1161, 0.7319], ["O", 0.4707, 0.1701, 0.9186], ["O", 0.8241, 0.7099, 0.8691], ["O", 0.4029, 0.0475, 0.861], ["N", 0.8568, 0.5174, 0.7131], ["Nb", 0.6614, 0.5298, 0.9389], ["O", 0.5021, 0.0284, 0.6313], ["O", 0.9633, 0.0014, 0.6292], ["O", 0.4145, 0.8371, 0.8579], ["O", 0.0123, 0.9737, 0.8328], ["O", 0.9851, 0.8398, 0.7177], ["O", 0.62, 0.9786, 0.7601], ["Be", 0.5362, 0.0549, 0.76], ["Nb", 0.3622, 0.6485, 0.8649], ["Be", 0.304, 0.8928, 0.8722], ["O", 0.5752, 0.2907, 0.7219], ["Be", 0.8915, 0.8543, 0.6432], ["O", 0.8461, 0.5778, 0.9146], ["Nb", 0.3442, 0.9828, 0.9378], ["Be", 0.8513, 0.7205, 0.9022], ["O", 0.6717, 0.5007, 0.6688], ["Nb", 0.8284, 0.489, 0.6681], ["Be", 0.9447, 0.1113, 0.6484]]}, "structure_after_r2scan": {"lattice_angstrom": [[9.567, 5.524, 0.0], [-9.567, 5.524, 0.0], [0.0, 0.0, 47.36]], "sites_fractional": [["Ga", 0.9934, 0.4989, 0.5951], ["Ga", 0.1699, 0.8335, 0.5918], ["Ga", 0.0009, 0.0007, 0.5914], ["Ga", 0.1636, 0.3334, 0.5905], ["Ga", 0.3376, 0.6621, 0.5931], ["Ga", 0.331, 0.1638, 0.5928], ["Ga", 0.4935, 0.4944, 0.5937], ["Ga", 0.6639, 0.8325, 0.5866], ["Ga", 0.4997, 0.0036, 0.5923], ["Ga", 0.665, 0.3322, 0.5929], ["Ga", 0.8402, 0.6723, 0.593], ["Ga", 0.8322, 0.1634, 0.5942], ["N", 0.1673, 0.6618, 0.5805], ["N", 0.3336, 0.9989, 0.5782], ["N", 0.1661, 0.1671, 0.5787], ["N", 0.3327, 0.4956, 0.5773], ["N", 0.4984, 0.8354, 0.5788], ["N", 0.4982, 0.3298, 0.5791], ["N", 0.6656, 0.6642, 0.5806], ["N", 0.8317, 0.999, 0.5779], ["N", 0.6689, 0.1681, 0.5792], ["N", 0.83, 0.5014, 0.5793], ["N", 0.0045, 0.8364, 0.5779], ["N", 0.9944, 0.3335, 0.5797], ["Ga", 0.1663, 0.6652, 0.5386], ["Ga", 0.3332, 0.0, 0.5375], ["Ga", 0.1674, 0.167, 0.5376], ["Ga", 0.3335, 0.4993, 0.5371], ["Ga", 0.4981, 0.8338, 0.5371], ["Ga", 0.4997, 0.3324, 0.5381], ["Ga", 0.6665, 0.6644, 0.5377], ["Ga", 0.8344, 0.0017, 0.5369], ["Ga", 0.6674, 0.1674, 0.5381], ["Ga", 0.8329, 0.4998, 0.5381], ["Ga", 0.001, 0.8339, 0.5373], ["Ga", 0.9987, 0.334, 0.5382], ["N", 0.0, 0.5, 0.5241], ["N", 0.1667, 0.8333, 0.5241], ["N", 0.0, 0.0, 0.5241], ["N", 0.1667, 0.3333, 0.5241], ["N", 0.3333, 0.6667, 0.5241], ["N", 0.3333, 0.1667, 0.5241], ["N", 0.5, 0.5, 0.5241], ["N", 0.6667, 0.8333, 0.5241], ["N", 0.5, 0.0, 0.5241], ["N", 0.6667, 0.3333, 0.5241], ["N", 0.8333, 0.6667, 0.5241], ["N", 0.8333, 0.1667, 0.5241], ["Ga", 0.0, 0.5, 0.4827], ["Ga", 0.1667, 0.8333, 0.4827], ["Ga", 0.0, 0.0, 0.4827], ["Ga", 0.1667, 0.3333, 0.4827], ["Ga", 0.3333, 0.6667, 0.4827], ["Ga", 0.3333, 0.1667, 0.4827], ["Ga", 0.5, 0.5, 0.4827], ["Ga", 0.6667, 0.8333, 0.4827], ["Ga", 0.5, 0.0, 0.4827], ["Ga", 0.6667, 0.3333, 0.4827], ["Ga", 0.8333, 0.6667, 0.4827], ["Ga", 0.8333, 0.1667, 0.4827], ["N", 0.1667, 0.6667, 0.4692], ["N", 0.3333, 1.0, 0.4692], ["N", 0.1667, 0.1667, 0.4692], ["N", 0.3333, 0.5, 0.4692], ["N", 0.5, 0.8333, 0.4692], ["N", 0.5, 0.3333, 0.4692], ["N", 0.6667, 0.6667, 0.4692], ["N", 0.8333, 1.0, 0.4692], ["N", 0.6667, 0.1667, 0.4692], ["N", 0.8333, 0.5, 0.4692], ["N", 0.0, 0.8333, 0.4692], ["N", 1.0, 0.3333, 0.4692], ["Ga", 0.1667, 0.6667, 0.4279], ["Ga", 0.3333, 1.0, 0.4279], ["Ga", 0.1667, 0.1667, 0.4279], ["Ga", 0.3333, 0.5, 0.4279], ["Ga", 0.5, 0.8333, 0.4279], ["Ga", 0.5, 0.3333, 0.4279], ["Ga", 0.6667, 0.6667, 0.4279], ["Ga", 0.8333, 1.0, 0.4279], ["Ga", 0.6667, 0.1667, 0.4279], ["Ga", 0.8333, 0.5, 0.4279], ["Ga", 0.0, 0.8333, 0.4279], ["Ga", 1.0, 0.3333, 0.4279], ["N", 0.0, 0.5, 0.4144], ["N", 0.1667, 0.8333, 0.4144], ["N", 0.0, 0.0, 0.4144], ["N", 0.1667, 0.3333, 0.4144], ["N", 0.3333, 0.6667, 0.4144], ["N", 0.3333, 0.1667, 0.4144], ["N", 0.5, 0.5, 0.4144], ["N", 0.6667, 0.8333, 0.4144], ["N", 0.5, 0.0, 0.4144], ["N", 0.6667, 0.3333, 0.4144], ["N", 0.8333, 0.6667, 0.4144], ["N", 0.8333, 0.1667, 0.4144], ["Ga", 0.0, 0.5, 0.3731], ["Ga", 0.1667, 0.8333, 0.3731], ["Ga", 0.0, 0.0, 0.3731], ["Ga", 0.1667, 0.3333, 0.3731], ["Ga", 0.3333, 0.6667, 0.3731], ["Ga", 0.3333, 0.1667, 0.3731], ["Ga", 0.5, 0.5, 0.3731], ["Ga", 0.6667, 0.8333, 0.3731], ["Ga", 0.5, 0.0, 0.3731], ["Ga", 0.6667, 0.3333, 0.3731], ["Ga", 0.8333, 0.6667, 0.3731], ["Ga", 0.8333, 0.1667, 0.3731], ["N", 0.1667, 0.6667, 0.3596], ["N", 0.3333, 1.0, 0.3596], ["N", 0.1667, 0.1667, 0.3596], ["N", 0.3333, 0.5, 0.3596], ["N", 0.5, 0.8333, 0.3596], ["N", 0.5, 0.3333, 0.3596], ["N", 0.6667, 0.6667, 0.3596], ["N", 0.8333, 1.0, 0.3596], ["N", 0.6667, 0.1667, 0.3596], ["N", 0.8333, 0.5, 0.3596], ["N", 0.0, 0.8333, 0.3596], ["N", 1.0, 0.3333, 0.3596], ["H", 0.3333, 1.0, 0.338], ["H", 0.1667, 0.1667, 0.338], ["H", 0.3333, 0.5, 0.338], ["H", 0.5, 0.8333, 0.338], ["H", 0.6667, 0.6667, 0.338], ["H", 0.6667, 0.1667, 0.338], ["H", 0.8333, 0.5, 0.338], ["H", 0.0, 0.8333, 0.338], ["H", 1.0, 0.3333, 0.338], ["Ga", 0.0026, 0.504, 0.9989], ["Ga", 0.1698, 0.8369, 0.001], ["Ga", 0.0017, 0.0022, 0.9971], ["Ga", 0.1656, 0.3306, 0.0004], ["Ga", 0.3312, 0.6614, 0.9977], ["Ga", 0.3384, 0.1682, 0.0009], ["Ga", 0.5018, 0.5037, 0.0016], ["Ga", 0.6661, 0.8325, 0.0001], ["Ga", 0.4983, 0.9975, 0.9981], ["Ga", 0.668, 0.3393, 0.0001], ["Ga", 0.8346, 0.6696, 0.0034], ["Ga", 0.8293, 0.166, 0.0016], ["N", 0.1694, 0.6687, 0.013], ["N", 0.3357, 0.9996, 0.0141], ["N", 0.1684, 0.1646, 0.013], ["N", 0.3321, 0.4979, 0.0135], ["N", 0.4963, 0.8295, 0.0127], ["N", 0.5023, 0.3376, 0.0143], ["N", 0.6677, 0.6698, 0.0149], ["N", 0.8356, 0.0006, 0.0133], ["N", 0.663, 0.1684, 0.0129], ["N", 0.8359, 0.5003, 0.0141], ["N", 0.004, 0.8396, 0.0136], ["N", 0.998, 0.3352, 0.0132], ["Ga", 0.1676, 0.6669, 0.0543], ["Ga", 0.3342, 0.9998, 0.0548], ["Ga", 0.1664, 0.1657, 0.0543], ["Ga", 0.333, 0.5001, 0.0547], ["Ga", 0.4988, 0.8325, 0.054], ["Ga", 0.5004, 0.334, 0.0551], ["Ga", 0.6664, 0.6675, 0.0555], ["Ga", 0.8342, 0.9995, 0.0544], ["Ga", 0.6653, 0.1666, 0.0544], ["Ga", 0.8339, 0.4992, 0.055], ["Ga", 0.0014, 0.8357, 0.0548], ["Ga", 0.9997, 0.3341, 0.0546], ["N", 0.0, 0.5, 0.0684], ["N", 0.1667, 0.8333, 0.0684], ["N", 0.0, 0.0, 0.0684], ["N", 0.1667, 0.3333, 0.0684], ["N", 0.3333, 0.6667, 0.0684], ["N", 0.3333, 0.1667, 0.0684], ["N", 0.5, 0.5, 0.0684], ["N", 0.6667, 0.8333, 0.0684], ["N", 0.5, 0.0, 0.0684], ["N", 0.6667, 0.3333, 0.0684], ["N", 0.8333, 0.6667, 0.0684], ["N", 0.8333, 0.1667, 0.0684], ["Ga", 0.0, 0.5, 0.1097], ["Ga", 0.1667, 0.8333, 0.1097], ["Ga", 0.0, 0.0, 0.1097], ["Ga", 0.1667, 0.3333, 0.1097], ["Ga", 0.3333, 0.6667, 0.1097], ["Ga", 0.3333, 0.1667, 0.1097], ["Ga", 0.5, 0.5, 0.1097], ["Ga", 0.6667, 0.8333, 0.1097], ["Ga", 0.5, 0.0, 0.1097], ["Ga", 0.6667, 0.3333, 0.1097], ["Ga", 0.8333, 0.6667, 0.1097], ["Ga", 0.8333, 0.1667, 0.1097], ["N", 0.1667, 0.6667, 0.1232], ["N", 0.3333, 1.0, 0.1232], ["N", 0.1667, 0.1667, 0.1232], ["N", 0.3333, 0.5, 0.1232], ["N", 0.5, 0.8333, 0.1232], ["N", 0.5, 0.3333, 0.1232], ["N", 0.6667, 0.6667, 0.1232], ["N", 0.8333, 1.0, 0.1232], ["N", 0.6667, 0.1667, 0.1232], ["N", 0.8333, 0.5, 0.1232], ["N", 0.0, 0.8333, 0.1232], ["N", 1.0, 0.3333, 0.1232], ["Ga", 0.1667, 0.6667, 0.1645], ["Ga", 0.3333, 1.0, 0.1645], ["Ga", 0.1667, 0.1667, 0.1645], ["Ga", 0.3333, 0.5, 0.1645], ["Ga", 0.5, 0.8333, 0.1645], ["Ga", 0.5, 0.3333, 0.1645], ["Ga", 0.6667, 0.6667, 0.1645], ["Ga", 0.8333, 1.0, 0.1645], ["Ga", 0.6667, 0.1667, 0.1645], ["Ga", 0.8333, 0.5, 0.1645], ["Ga", 0.0, 0.8333, 0.1645], ["Ga", 1.0, 0.3333, 0.1645], ["N", 0.0, 0.5, 0.178], ["N", 0.1667, 0.8333, 0.178], ["N", 0.0, 0.0, 0.178], ["N", 0.1667, 0.3333, 0.178], ["N", 0.3333, 0.6667, 0.178], ["N", 0.3333, 0.1667, 0.178], ["N", 0.5, 0.5, 0.178], ["N", 0.6667, 0.8333, 0.178], ["N", 0.5, 0.0, 0.178], ["N", 0.6667, 0.3333, 0.178], ["N", 0.8333, 0.6667, 0.178], ["N", 0.8333, 0.1667, 0.178], ["Ga", 0.0, 0.5, 0.2194], ["Ga", 0.1667, 0.8333, 0.2194], ["Ga", 0.0, 0.0, 0.2194], ["Ga", 0.1667, 0.3333, 0.2194], ["Ga", 0.3333, 0.6667, 0.2194], ["Ga", 0.3333, 0.1667, 0.2194], ["Ga", 0.5, 0.5, 0.2194], ["Ga", 0.6667, 0.8333, 0.2194], ["Ga", 0.5, 0.0, 0.2194], ["Ga", 0.6667, 0.3333, 0.2194], ["Ga", 0.8333, 0.6667, 0.2194], ["Ga", 0.8333, 0.1667, 0.2194], ["N", 0.1667, 0.6667, 0.2329], ["N", 0.3333, 1.0, 0.2329], ["N", 0.1667, 0.1667, 0.2329], ["N", 0.3333, 0.5, 0.2329], ["N", 0.5, 0.8333, 0.2329], ["N", 0.5, 0.3333, 0.2329], ["N", 0.6667, 0.6667, 0.2329], ["N", 0.8333, 1.0, 0.2329], ["N", 0.6667, 0.1667, 0.2329], ["N", 0.8333, 0.5, 0.2329], ["N", 0.0, 0.8333, 0.2329], ["N", 1.0, 0.3333, 0.2329], ["H", 0.3333, 1.0, 0.2544], ["H", 0.1667, 0.1667, 0.2544], ["H", 0.3333, 0.5, 0.2544], ["H", 0.5, 0.8333, 0.2544], ["H", 0.6667, 0.6667, 0.2544], ["H", 0.6667, 0.1667, 0.2544], ["H", 0.8333, 0.5, 0.2544], ["H", 0.0, 0.8333, 0.2544], ["H", 1.0, 0.3333, 0.2544], ["O", 0.8698, 0.9666, 0.7833], ["O", 0.6284, 0.0097, 0.6831], ["O", 0.9955, 0.8353, 0.9158], ["Nb", 0.2705, 0.9867, 0.6583], ["O", 0.7303, 0.8656, 0.8655], ["N", 0.1203, 0.5109, 0.777], ["Nb", 0.3081, 0.4734, 0.6509], ["Be", 0.53, 0.0044, 0.8536], ["O", 0.6193, 0.1908, 0.7712], ["Nb", 0.7413, 0.326, 0.7367], ["Nb", 0.7322, 0.2609, 0.805], ["N", 0.8439, 0.6692, 0.9642], ["Be", 0.6985, 0.8281, 0.9321], ["Be", 0.42, 0.1532, 0.7168], ["N", 0.1298, 0.3091, 0.9615], ["O", 0.2935, 0.1806, 0.7225], ["O", 0.3157, 0.8798, 0.9063], ["Be", 0.6515, 0.9827, 0.9497], ["Nb", 0.0188, 0.6737, 0.7166], ["Nb", 0.1005, 0.4088, 0.8109], ["N", 0.8256, 0.1405, 0.6344], ["O", 0.8174, 0.2054, 0.7354], ["O", 0.4302, 0.0116, 0.7358], ["Be", 0.5238, 0.2349, 0.9487], ["O", 0.86, 0.1836, 0.7962], ["Nb", 0.8069, 0.0357, 0.7525], ["O", 0.3014, 0.6037, 0.9598], ["N", 0.8065, 0.4322, 0.7726], ["O", 0.1259, 0.9748, 0.6764], ["O", 0.8253, 0.8539, 0.6704], ["O", 0.0157, 0.1351, 0.6796], ["Nb", 0.7963, 0.0332, 0.881], ["O", 0.3804, 0.1636, 0.9638], ["Be", 0.6767, 0.7106, 0.8767], ["O", 0.2158, 0.0826, 0.9163], ["O", 0.1276, 0.2461, 0.8048], ["O", 0.4234, 0.7494, 0.7115], ["O", 0.4234, 0.0883, 0.6847], ["O", 0.1481, 0.8106, 0.8617], ["O", 0.6559, 0.3246, 0.6329], ["O", 0.7087, 0.7129, 0.9143], ["O", 0.7653, 0.9034, 0.7237], ["O", 0.8038, 0.1359, 0.9622], ["O", 0.658, 0.3612, 0.9602], ["O", 0.2629, 0.5889, 0.8986], ["Nb", 0.9883, 0.6835, 0.9427], ["Nb", 0.9278, 0.9471, 0.7017], ["Be", 0.0505, 0.9936, 0.9229], ["O", 0.8884, 0.7177, 0.6306], ["O", 0.3079, 0.1205, 0.6304], ["O", 0.518, 0.6195, 0.8686], ["Nb", 0.2067, 0.4646, 0.9324], ["O", 0.6655, 0.0793, 0.873], ["Be", 0.2689, 0.6669, 0.6961], ["O", 0.0213, 0.5458, 0.9601], ["O", 0.4033, 0.6405, 0.6269], ["O", 0.2002, 0.3973, 0.7318], ["O", 0.3718, 0.2634, 0.8642], ["O", 0.2384, 0.5549, 0.6735], ["O", 0.1556, 0.6109, 0.7212], ["O", 0.0184, 0.3376, 0.9176], ["Be", 0.1656, 0.5078, 0.7432], ["Nb", 0.9688, 0.1756, 0.941], ["O", 0.9357, 0.4239, 0.82], ["O", 0.3054, 0.3501, 0.6795], ["Nb", 0.9907, 0.7914, 0.8465], ["O", 0.5884, 0.0969, 0.8235], ["O", 0.9549, 0.683, 0.815], ["O", 0.5353, 0.5266, 0.963], ["O", 0.6447, 0.3467, 0.8253], ["Be", 0.5771, 0.4054, 0.6454], ["O", 0.9987, 0.0206, 0.9573], ["Nb", 0.183, 0.2497, 0.711], ["O", 0.1578, 0.3452, 0.6292], ["Nb", 0.965, 0.0871, 0.8146], ["O", 0.3495, 0.1408, 0.8076], ["N", 0.5015, 0.9867, 0.9576], ["O", 0.3013, 0.3756, 0.9157], ["Nb", 0.4545, 0.9211, 0.7037], ["N", 0.2402, 0.5257, 0.8353], ["O", 0.6568, 0.8448, 0.962], ["Be", 0.0209, 0.6938, 0.6412], ["O", 0.0363, 0.702, 0.7573], ["O", 0.781, 0.297, 0.6785], ["O", 0.1677, 0.8212, 0.6309], ["O", 0.282, 0.8227, 0.6834], ["O", 0.9234, 0.1423, 0.8489], ["Nb", 0.4588, 0.1944, 0.8361], ["O", 0.1726, 0.8495, 0.9606], ["Nb", 0.6753, 0.1369, 0.6531], ["Nb", 0.9774, 0.5705, 0.786], ["O", 0.9998, 0.6681, 0.6746], ["O", 0.5569, 0.4168, 0.9105], ["O", 0.7108, 0.9657, 0.9192], ["O", 0.975, 0.0776, 0.9066], ["O", 0.9622, 0.5275, 0.6328], ["O", 0.4757, 0.445, 0.6316], ["Nb", 0.3648, 0.2531, 0.9031], ["O", 0.0079, 0.106, 0.7316], ["O", 0.4786, 0.1699, 0.9185], ["O", 0.8272, 0.705, 0.8693], ["O", 0.4082, 0.0398, 0.8612], ["N", 0.8539, 0.5036, 0.7136], ["Nb", 0.6676, 0.5305, 0.9389], ["O", 0.5091, 0.0243, 0.6311], ["O", 0.971, 0.9985, 0.6293], ["O", 0.4185, 0.8293, 0.8582], ["O", 0.0167, 0.9618, 0.8328], ["O", 0.9806, 0.8272, 0.718], ["O", 0.6204, 0.9649, 0.7605], ["Be", 0.5356, 0.0407, 0.7602], ["Nb", 0.3644, 0.6403, 0.8647], ["Be", 0.3084, 0.8862, 0.8726], ["O", 0.5728, 0.2774, 0.7223], ["Be", 0.8988, 0.8519, 0.6436], ["O", 0.8493, 0.5765, 0.9147], ["Nb", 0.3485, 0.9814, 0.9378], ["Be", 0.8567, 0.7199, 0.9022], ["O", 0.6747, 0.4968, 0.6693], ["Nb", 0.8287, 0.48, 0.6684], ["Be", 0.9558, 0.1095, 0.6485]]}, "definitions": "The barrier for holes is the channel's valence edge less the insulator's, and that for electrons is the insulator's conduction edge less the channel's. By our own rule, the glass's valence edge passes over one filled level for every 20 anions, which in oxides usually puts it 0.2 to 0.7 eV under the highest, and with nitrogen can put it further. Its conduction edge passes over up to as many empty levels that are spread over fewer than ten atoms.", "run_times": ["r²SCAN and HSE06 on the channel's crystal (4 atoms): 11 s on 16 vCPUs (Intel Xeon).", "melt, quench and vibrations of the glass with PET-MAD, 6 runs (112 atoms): 2,159 to 2,585 s each on 4 vCPUs (AMD EPYC).", "r²SCAN relaxation of the glass in the DFT code, 6 runs (112 atoms): 239 to 349 s each on 16 vCPUs (Intel Xeon).", "levels of the glass in the DFT code, once with HSE06 and twice with dielectric-dependent PBE0, 6 runs (112 atoms): 391 to 538 s each on 16 vCPUs (Intel Xeon).", "melt and quench of the insulator on the channel with PET-MAD, 10 runs (289 atoms): 562 to 2,590 s each on 16 vCPUs (AMD EPYC, Intel Xeon).", "r²SCAN relaxation of the stack in the DFT code, 10 runs (379 atoms): 465 to 917 s each on 16 vCPUs (Intel Xeon)."]}